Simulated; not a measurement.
{"material": "amorphous SiO₂/largely crystalline HfO₂ with an oxide layer of 50% Ca and 50% Y", "family": "dipole layers between amorphous silica and largely crystalline hafnia", "design": {"dopant": "Ca", "codopant": "Y", "share": 50}, "added_cations_1e14_per_cm2": {"Ca": 3.63, "Y": 3.63}, "method": "Learned potentials made this structure. NEP89 quenched the two films, and PET-MAD relaxed them, and then, with every mass set to 25 u, melted the middle of the stack at 5000 K, held it at 3200 K for 4.5 ps, cooled it to 1400 K in 9 ps and then to 100 K, and relaxed it. r²SCAN at 500 eV (PAW, Γ point, dipole correction) then relaxed it for up to 12 steps, towards 0.12 eV/Å. Atoms tagged 0 stayed where the potentials put them, and those tagged 2 moved as one body. The undoped stacks' and crystalline oxides' values were calculated beforehand in the DFT code, with the same PAW files. A threshold shift is the vacuum step of a blank, which is the same stack with a layer of HfO₂, less this stack's.", "check_against_measurements": "This method missed its check: for six elements, differences between mean shifts were 0.32 V off, where 0.25 was allowed and predicting no change gives 0.44. That supports a large change's direction, and not its size. The other quantities are unchecked. No measured shift was compared for Ca. Measured with Y alone, in other stacks: −0.14 V for 0.1 nm of its oxide, and −0.22 V for 0.7 nm (Zheng et al., IEEE Transactions on Electron Devices, 2022).", "limits": "There is no silicon channel, gate metal or fixed charge, and the layer was put at the interface by hand. The potentials have no explicit long-range electrostatics. PET-MAD's energies favour large dipoles more than r²SCAN's do, so it probably exaggerates differences between layers. The slab's free faces can set its gap. The melt's height is fixed by an assumed volume for each oxide, which the added thickness mostly repeats.", "note": "This is one small glass. Its step scatters from glass to glass by 0.6 to 1.2 V, depending on the layer, so only the mean of many is a prediction. A state's shares are as the DFT code divides it among the atoms, and another division would give other shares.", "zero_of_the_shifts": "The blank only adds HfO₂ to HfO₂, which should shift nothing, yet its vacuum step lies 0.26 ± 0.05 V from that of the stack with no layer, for an unknown cause. So the zero of these shifts is unsure by about that much, and those from the blank were mostly more negative than the measured ones.", "threshold_shift_of_all_cells_V": {"mean": -0.735, "standard_error": 0.08, "cells": 128, "mean_from_the_stack_with_no_layer": -0.47}, "r2SCAN": {"vacuum_step_hafnia_less_silica_eV": -0.665, "slab_gap_eV": 4.061, "highest_filled_state_shares": {"Si": 0.03, "O": 0.95, "Hf": 0.0, "Ca": 0.02, "Y": 0.0}, "lowest_empty_state_shares": {"Si": 0.01, "O": 0.43, "Hf": 0.56, "Ca": 0.01, "Y": 0.0}, "threshold_shift_V": -0.583, "largest_force_left_eV_per_angstrom": 0.074, "dopants": {"Ca": {"effective_coordination_number": 4.34, "oxygen_bond_angstrom": 2.295, "share_of_its_oxygens_on_Si": 0.44, "share_of_its_oxygens_on_Hf": 0.56}, "Y": {"effective_coordination_number": 4.98, "oxygen_bond_angstrom": 2.245, "share_of_its_oxygens_on_Si": 0.53, "share_of_its_oxygens_on_Hf": 0.53}}, "Si_O_Si_bridges": 41, "oxygens_on_one_Si": 14, "O_O_bonds": 0}, "structure_from_the_learned_potentials": {"cell_angstrom": [10.5, 10.5, 29.0], "elements": "Si O O O O O O Si O Si O O Si O Si Si O O O O O O O Si O Si Si Si O Si O O Si O Si O O O Si Si O O O O O O Si Si O O O O O O Si Si O O O O O Si Si O O O O Si O Si O Si Hf O O Hf O O Hf Hf Hf O O Hf O O Hf O O O O O O Hf Hf O O Hf O O O O O O O O Hf O O Hf O O Hf Hf O O Hf O O O O O O Hf O Hf O O O Hf O O O Hf Hf Hf Hf O O O O O Hf Hf Ca Y O Y O O Ca O Ca O O O Y O Ca Y O O", "tags": "111010101010111010011001010101100011111010010110000111001101001101000001211112221112221121212212111211121112221221221211222121111212212121212222111111111111111111", "positions_angstrom": [[8.577, 3.596, 11.597], [2.842, 1.323, 9.79], [8.868, 5.445, 17.402], [4.388, 4.452, 6.154], [2.778, 10.494, 11.935], [7.135, 4.186, 6.087], [0.5, 5.445, 13.474], [8.097, 5.47, 6.462], [7.921, 2.132, 11.818], [2.338, 1.19, 5.898], [6.204, 1.444, 9.9], [5.652, 2.505, 7.531], [5.58, 7.324, 9.738], [6.944, 6.513, 9.99], [7.312, 2.601, 16.467], [0.326, 8.301, 8.523], [8.253, 9.967, 10.97], [5.387, 7.601, 8.132], [7.51, 8.94, 7.065], [6.106, 0.149, 12.196], [2.184, 4.875, 10.852], [2.685, 3.723, 7.866], [7.8, 0.941, 7.656], [9.642, 4.812, 14.101], [9.202, 10.196, 5.51], [6.362, 1.644, 11.557], [0.176, 9.542, 5.841], [1.851, 6.342, 13.921], [9.549, 5.746, 5.762], [1.155, 3.637, 10.894], [1.228, 7.647, 14.721], [5.148, 8.707, 5.87], [6.307, 1.23, 8.303], [0.181, 9.492, 7.455], [1.795, 0.931, 11.101], [5.67, 6.264, 15.076], [9.664, 8.448, 9.633], [4.078, 6.891, 10.247], [7.347, 5.169, 9.187], [5.132, 10.328, 6.126], [8.894, 6.034, 14.821], [1.743, 5.409, 5.926], [5.978, 4.854, 8.368], [2.538, 6.86, 12.497], [0.517, 6.892, 7.733], [1.004, 2.939, 9.438], [3.348, 5.92, 11.428], [0.481, 6.482, 6.159], [0.49, 7.967, 5.373], [2.345, 2.781, 5.441], [3.814, 0.568, 5.581], [5.854, 8.718, 10.565], [1.714, 8.568, 9.284], [10.124, 3.871, 11.281], [2.765, 4.144, 6.296], [6.256, 7.944, 6.801], [8.47, 4.348, 13.031], [7.258, 8.43, 12.96], [8.501, 5.274, 8.038], [5.307, 2.507, 12.396], [6.557, 0.323, 5.463], [7.849, 10.387, 6.394], [6.95, 9.342, 11.682], [0.349, 0.275, 10.719], [1.267, 0.123, 5.269], [1.672, 2.395, 11.88], [5.297, 0.058, 7.752], [2.272, 2.344, 8.612], [1.971, 1.234, 7.482], [5.749, 4.013, 6.977], [7.004, 6.656, 6.182], [9.821, 9.46, 10.923], [9.98, 2.205, 23.296], [4.757, 7.991, 19.557], [7.362, 4.111, 20.114], [8.425, 5.706, 19.338], [3.43, 5.688, 18.711], [3.582, 3.954, 23.723], [2.14, 7.452, 22.201], [4.731, 5.702, 23.289], [10.081, 3.791, 17.519], [7.173, 0.602, 20.084], [7.275, 7.334, 20.104], [9.978, 5.704, 23.305], [5.98, 5.703, 21.704], [6.022, 0.452, 23.67], [6.586, 2.405, 19.373], [10.056, 4.359, 19.426], [8.831, 7.455, 23.731], [1.017, 9.205, 18.189], [8.834, 0.461, 23.731], [2.154, 0.383, 20.093], [8.832, 3.953, 23.726], [4.729, 9.2, 23.295], [10.374, 8.812, 19.697], [0.73, 9.198, 21.719], [9.994, 9.92, 15.402], [7.285, 6.089, 16.173], [7.683, 8.046, 15.817], [0.773, 3.956, 23.669], [8.131, 2.868, 17.892], [2.162, 3.797, 20.085], [1.638, 0.877, 14.786], [3.258, 9.201, 21.907], [8.125, 1.472, 15.635], [1.222, 4.897, 17.502], [1.408, 5.57, 19.406], [8.51, 2.206, 21.907], [0.774, 0.454, 23.669], [7.396, 7.454, 22.197], [4.593, 0.322, 19.288], [3.582, 7.452, 23.722], [9.981, 9.204, 23.306], [5.125, 5.991, 19.582], [8.509, 9.206, 21.92], [3.254, 5.703, 21.906], [10.3, 1.476, 15.267], [0.737, 2.203, 21.714], [0.143, 1.874, 17.088], [4.091, 2.901, 14.985], [0.728, 5.707, 21.717], [3.261, 2.201, 21.912], [6.023, 3.959, 23.669], [3.231, 2.115, 19.539], [3.583, 0.45, 23.725], [3.054, 9.212, 19.263], [3.184, 1.903, 17.608], [4.454, 10.36, 15.105], [10.089, 6.898, 19.499], [7.396, 0.456, 22.203], [2.005, 7.58, 20.082], [8.508, 5.706, 21.916], [6.022, 7.449, 23.665], [6.494, 9.261, 19.474], [7.393, 3.956, 22.197], [4.608, 0.471, 17.024], [4.729, 2.203, 23.302], [8.622, 9.292, 18.975], [5.983, 2.209, 21.719], [3.385, 9.345, 17.322], [0.772, 7.455, 23.679], [5.983, 9.199, 21.712], [2.144, 3.952, 22.196], [2.146, 0.452, 22.198], [8.297, 9.94, 16.879], [9.34, 8.13, 14.132], [6.458, 5.878, 18.129], [5.163, 4.408, 13.945], [4.85, 3.352, 19.476], [4.574, 5.18, 12.072], [3.196, 4.217, 16.628], [7.738, 4.138, 10.332], [5.744, 8.466, 14.673], [6.172, 9.694, 17.551], [2.909, 5.454, 14.724], [6.024, 1.971, 17.292], [1.64, 9.418, 15.937], [6.954, 3.955, 15.673], [3.476, 9.376, 9.98], [3.633, 1.304, 13.674], [10.026, 3.59, 15.128], [10.163, 8.744, 12.294]]}, "structure_after_r2SCAN": {"cell_angstrom": [10.5, 10.5, 29.0], "elements": "Si O O O O O O Si O Si O O Si O Si Si O O O O O O O Si O Si Si Si O Si O O Si O Si O O O Si Si O O O O O O Si Si O O O O O O Si Si O O O O O Si Si O O O O Si O Si O Si Hf O O Hf O O Hf Hf Hf O O Hf O O Hf O O O O O O Hf Hf O O Hf O O O O O O O O Hf O O Hf O O Hf Hf O O Hf O O O O O O Hf O Hf O O O Hf O O O Hf Hf Hf Hf O O O O O Hf Hf Ca Y O Y O O Ca O Ca O O O Y O Ca Y O O", "tags": "111010101010111010011001010101100011111010010110000111001101001101000001211112221112221121212212111211121112221221221211222121111212212121212222111111111111111111", "positions_angstrom": [[8.528, 3.564, 11.568], [2.854, 1.33, 9.774], [8.75, 5.476, 17.258], [4.388, 4.452, 6.154], [2.737, 10.465, 11.882], [7.135, 4.186, 6.087], [0.435, 5.472, 13.355], [8.097, 5.47, 6.462], [7.871, 2.114, 11.838], [2.338, 1.19, 5.898], [6.187, 1.444, 9.891], [5.652, 2.505, 7.531], [5.56, 7.3, 9.728], [6.928, 6.495, 9.999], [7.196, 2.662, 16.315], [0.326, 8.301, 8.523], [8.222, 9.991, 10.89], [5.387, 7.601, 8.132], [7.51, 8.94, 7.065], [6.071, 0.136, 12.153], [2.096, 4.883, 10.779], [2.685, 3.723, 7.866], [7.8, 0.941, 7.656], [9.573, 4.868, 14.003], [9.202, 10.196, 5.51], [6.315, 1.64, 11.546], [0.176, 9.542, 5.841], [1.776, 6.373, 13.814], [9.549, 5.746, 5.762], [1.117, 3.61, 10.858], [1.15, 7.67, 14.609], [5.148, 8.707, 5.87], [6.307, 1.23, 8.303], [0.181, 9.492, 7.455], [1.772, 0.915, 11.05], [5.609, 6.351, 14.883], [9.644, 8.442, 9.603], [4.04, 6.893, 10.19], [7.344, 5.164, 9.183], [5.132, 10.328, 6.126], [8.837, 6.097, 14.716], [1.743, 5.409, 5.926], [5.978, 4.854, 8.368], [2.478, 6.883, 12.393], [0.517, 6.892, 7.733], [0.972, 2.911, 9.401], [3.273, 5.919, 11.342], [0.481, 6.482, 6.159], [0.49, 7.967, 5.373], [2.345, 2.781, 5.441], [3.814, 0.568, 5.581], [5.825, 8.712, 10.523], [1.702, 8.577, 9.292], [10.09, 3.752, 11.284], [2.765, 4.144, 6.296], [6.256, 7.944, 6.801], [8.4, 4.414, 12.935], [7.242, 8.431, 12.873], [8.501, 5.274, 8.038], [5.246, 2.508, 12.344], [6.557, 0.323, 5.463], [7.849, 10.387, 6.394], [6.93, 9.353, 11.61], [0.311, 0.311, 10.649], [1.267, 0.123, 5.269], [1.688, 2.384, 11.835], [5.297, 0.058, 7.752], [2.272, 2.344, 8.612], [1.971, 1.234, 7.482], [5.749, 4.013, 6.977], [7.004, 6.656, 6.182], [9.794, 9.491, 10.863], [9.812, 2.28, 23.121], [4.626, 8.065, 19.381], [7.198, 4.195, 19.937], [8.301, 5.777, 19.179], [3.305, 5.775, 18.564], [3.414, 4.029, 23.548], [1.972, 7.528, 22.026], [4.562, 5.777, 23.114], [9.965, 3.828, 17.41], [7.027, 0.671, 19.909], [7.118, 7.392, 19.931], [9.81, 5.779, 23.13], [5.812, 5.778, 21.529], [5.854, 0.527, 23.496], [6.444, 2.476, 19.21], [9.916, 4.428, 19.298], [8.662, 7.53, 23.557], [0.882, 9.266, 18.006], [8.666, 0.536, 23.556], [1.992, 0.448, 19.922], [8.663, 4.028, 23.552], [4.561, 9.275, 23.12], [10.25, 8.891, 19.519], [0.562, 9.273, 21.545], [9.89, 9.979, 15.273], [7.188, 6.16, 16.028], [7.594, 8.115, 15.709], [0.605, 4.031, 23.494], [8.006, 2.929, 17.739], [2.016, 3.868, 19.911], [1.532, 0.943, 14.668], [3.09, 9.276, 21.732], [8.013, 1.543, 15.472], [1.092, 4.96, 17.358], [1.273, 5.654, 19.243], [8.341, 2.281, 21.732], [0.606, 0.529, 23.494], [7.227, 7.53, 22.023], [4.431, 0.398, 19.123], [3.414, 7.527, 23.547], [9.813, 9.279, 23.132], [5.011, 6.068, 19.412], [8.34, 9.282, 21.745], [3.086, 5.778, 21.731], [10.195, 1.53, 15.143], [0.568, 2.278, 21.539], [-0.007, 1.9, 16.972], [4.027, 2.948, 14.911], [0.56, 5.782, 21.543], [3.092, 2.276, 21.738], [5.855, 4.034, 23.495], [3.066, 2.183, 19.377], [3.414, 0.526, 23.551], [2.928, 9.281, 19.106], [3.028, 1.974, 17.449], [4.347, 10.424, 14.972], [9.96, 6.978, 19.31], [7.228, 0.531, 22.028], [1.855, 7.664, 19.912], [8.339, 5.781, 21.742], [5.854, 7.524, 23.49], [6.366, 9.327, 19.304], [7.225, 4.031, 22.023], [4.472, 0.556, 16.877], [4.561, 2.278, 23.127], [8.486, 9.338, 18.817], [5.815, 2.284, 21.544], [3.268, 9.413, 17.171], [0.604, 7.53, 23.504], [5.815, 9.274, 21.538], [1.976, 4.027, 22.022], [1.977, 0.527, 22.024], [8.185, 10.035, 16.744], [9.265, 8.182, 14.042], [6.325, 5.96, 17.941], [5.088, 4.453, 13.858], [4.701, 3.401, 19.282], [4.485, 5.138, 11.953], [3.095, 4.281, 16.526], [7.724, 4.082, 10.278], [5.663, 8.556, 14.57], [6.046, 9.775, 17.391], [2.841, 5.485, 14.604], [5.902, 2.034, 17.129], [1.538, 9.468, 15.797], [6.853, 4.024, 15.525], [3.486, 9.375, 9.964], [3.52, 1.382, 13.592], [9.933, 3.642, 15.021], [10.148, 8.796, 12.234]]}, "run_times": ["melt and quench of 2 cells with the learned potential PET-MAD, 64 runs (162 atoms): 2,284 to 5,014 s each on 4 vCPUs (AMD EPYC, Intel Xeon).", "r²SCAN relaxation, 128 runs (162 atoms): 101 to 951 s each on 16 vCPUs (AMD EPYC, Intel Xeon).", "HSE06 single point, 4 runs (162 atoms): 421 to 576 s each on 16 vCPUs (AMD EPYC)."]}